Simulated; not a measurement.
{"formula": "La4Ni3Cu", "space_group": "Pmm2", "property": "plasma frequency and Fermi velocity", "method": {"name": "r²SCAN", "program": "The DFT code and BoltzTraP2 26.3.1", "known_error": "In our tests on 28 metals, its plasma frequencies missed the measured ones by 13% in the median and were mostly too high, most of all in the magnets Fe and FeSn, at 1.7 and 2.6 times the measured."}, "notes": ["BoltzTraP2 interpolated the bands from 1300 irreducible k-points. The sums over the Fermi surface are at 300 K, without spin–orbit coupling. The plasma frequency is Drude's, unscreened. All electrons are taken to have one mean free path λ, which isn't calculated. Correlations that make electrons heavier are left out."], "structure": {"cell": {"a": 3.864, "b": 4.46, "c": 10.829}, "sites": [["La", "1a", 0, 0, 0], ["La", "1b", 0, 0.5, 0.2784], ["La", "1c", 0.5, 0, 0.5013], ["La", "1d", 0.5, 0.5, 0.761], ["Ni", "1a", 0, 0, 0.7036], ["Ni", "1b", 0, 0.5, 0.56], ["Ni", "1c", 0.5, 0, 0.2012], ["Cu", "1d", 0.5, 0.5, 0.0697]], "relaxed_in": "r²SCAN", "starting_structure": "a calculated one from the Alexandria database"}, "values": {"plasma_frequency_eV": 3.92, "rms_fermi_velocity_1e5_m_per_s": 3.91, "resistivity_times_mean_free_path_1e-16_ohm_m2": 13.4, "lowest_plasma_frequency_eV": 3.06, "highest_plasma_frequency_eV": 4.62, "resistivity_times_mean_free_path_along_best_axis_1e-16_ohm_m2": 9.52, "resistivity_times_mean_free_path_along_worst_axis_1e-16_ohm_m2": 20.6}, "ground_state": {"method": "r²SCAN", "program": "dft", "energy_above_hull_meV_per_atom": 9, "magnetic_order": "none"}, "notes_on_the_results": {"notes": ["The plasma frequency is 4.62 eV along b, 3.93 along a and 3.06 along c, with a root mean square of 3.92. On their own k-mesh, these sums have 0.90 states per eV and atom at the Fermi level.", "The resistivity times λ is 9.52 × 10⁻¹⁶ Ω m² along b, 14.2 along a and 20.6 along c, with a harmonic mean of 13.4."]}, "run_times": {"this_property": ["r²SCAN single point with band energies (8 atoms, 240 k-points, bands at 80 k-points): 44 s on 4 vCPUs (AMD EPYC).", "r²SCAN single point with band energies, 7 runs (8 atoms, 240 k-points): from 15 s (bands at 204 k-points) to 40 s (bands at 320 k-points) on 16 vCPUs (AMD EPYC), summing to 3.2 min.", "BoltzTraP2, band interpolation and Boltzmann transport, 4 runs (8 atoms, 7 bands): from 4 s (80 irreducible k-points) to 11 s (1,300 irreducible k-points) on 4 vCPUs (AMD EPYC), summing to 25 s.", "Together these used 56 vCPU-minutes."]}}